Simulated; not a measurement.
{"formula": "Ag7AsS6", "space_group": "P2_13", "property": "Bader charges", "method": {"name": "r²SCAN, with Bader's analysis of the density", "program": "our DFT code", "known_error": "In our tests on over 100 crystals, our DFT code's and VASP's mean charges of an element differed by 0.01 e in the median, and by about 0.3 e at most, in perchlorates, where our DFT code's match a calculation with all the electrons."}, "notes": ["Sites are numbered by element in the order of the structure's list, and are given only where an element's atoms differ by 0.05 e or more.", "A Bader charge is not an oxidation state: in a salt it's usually smaller, and in an alloy it also counts how the atoms share the space.", "Our own script averages the atoms' charges, and gives any maximum of the density on a bond between two like atoms of a non-metal or metalloid to those atoms.", "The remaining notes are on the crystal's structure and ground state.", "r²SCAN puts Cu's and Ag's filled d levels too high, so such a compound's gap is typically 0.6 to 1.1 eV too narrow, and can close."], "values": {"mean_charges_e": {"Ag": 0.4, "As": 1.17, "S": -0.66}, "charges_of_unlike_sites_e": {"S1": -0.71, "S2": -0.75, "S3": -0.63, "S4": -0.63}, "mean_basin_volumes_Å3": {"Ag": 19.8, "As": 13.9, "S": 23.0}}, "structure": {"cell": {"a": 10.51}, "sites": [["Ag", "4a", 0.349, 0.349, 0.349], ["Ag", "12b", 0.0126, 0.2792, 0.0097], ["Ag", "12b", 0.0742, 0.8998, 0.7353], ["As", "4a", 0.7482, 0.7482, 0.7482], ["S", "4a", 0.217, 0.217, 0.217], ["S", "4a", 0.4819, 0.4819, 0.4819], ["S", "4a", 0.8691, 0.8691, 0.8691], ["S", "12b", 0.1294, 0.1219, 0.8631]], "relaxed_in": "r²SCAN", "starting_structure": "a measured one from the Crystallography Open Database"}, "ground_state": {"method": "r²SCAN", "program": "our DFT code", "energy_above_hull_meV_per_atom": 0, "magnetic_order": "none"}, "run_times": {"this_property": ["Our DFT code, r²SCAN single point with Bader charges (56 atoms, 32 k-points): 52 s on 16 vCPUs (AMD EPYC)."]}}